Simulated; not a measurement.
{"formula": "Ba2SrV2O8", "space_group": "R3m", "property": "piezoelectric response", "method": {"name": "r²SCAN, from the Berry phases and stresses of strained cells, the Born charges and the vibrations at Γ, at 0 K", "program": "dft", "known_error": "In our tests of r²SCAN on three crystals like wurtzite, d₃₃ was 2 to 20% from the measured one, and a soft crystal's coefficients, or those whose electrons' and atoms' parts largely cancel, can be much further off."}, "notes": ["The remaining notes are on the crystal's structure and ground state.", "In our tests on thirteen oxides of pentavalent V, the gap in r²SCAN was from 13% narrower than the measured one to 30% wider, and more often wider."], "structure": {"cell": {"a": 5.728, "c": 20.931}, "sites": [["Ba", "3a", 0, 0, 0], ["Ba", "3a", 0, 0, 0.2041], ["Sr", "3a", 0, 0, 0.4094], ["V", "3a", 0, 0, 0.6121], ["V", "3a", 0, 0, 0.7957], ["O", "3a", 0, 0, 0.5304], ["O", "3a", 0, 0, 0.8766], ["O", "9b", 0.1628, 0.8372, 0.7687], ["O", "9b", 0.1714, 0.8286, 0.3075]], "relaxed_in": "r²SCAN", "starting_structure": "a calculated one from the Materials Project"}, "values": {"largest_longitudinal_e_C_per_m2": null, "largest_longitudinal_d_pC_per_N": null, "largest_shear_d_pC_per_N": null, "size_of_hydrostatic_d_pC_per_N": null, "largest_longitudinal_g_mV_m_per_N": null, "largest_thickness_coupling_k2_percent": null, "largest_shear_thickness_coupling_k2_percent": null, "largest_clamped_film_e31f_C_per_m2": null, "largest_harvesting_figure_GPa": null, "e_C_per_m2": null, "d_pC_per_N": null}, "ground_state": {"method": "r²SCAN", "program": "dft", "energy_above_hull_meV_per_atom": 9, "magnetic_order": "none"}, "notes_on_the_results": {"notes": ["No reliable coefficients were found. A vibration at Γ is imaginary, at 110i cm⁻¹, so in r²SCAN the crystal would distort, unless zero-point motion or heat holds it. The response to a strain is given only at a minimum. That vibration's kinetic energy is 100% O. Moving the atoms along the vibration at 110i cm⁻¹ would lower the space group to R3."]}, "run_times": {"this_property": ["r²SCAN DFPT Γ-point phonons, permittivity and Born charges with their ground state (13 atoms, 4×4×4 k-mesh, further k-points of its own for the field's response): 22 s on 16 vCPUs (AMD EPYC)."]}}